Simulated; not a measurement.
{"formula": "Ga5P3Se3", "space_group": "Pmm2", "property": "point defect", "of": {"defect": "C on P's site", "site": ["P", "1c", 0.5, 0, 0.7516]}, "method": {"name": "r²SCAN supercell at one k-point, searched from several starting structures in PBEsol, corrected for its size, and set against HSE06's band edges", "program": "VASP 6.6.1, with our DFT code for the band edges and the permittivity, and pydefect 0.10.1 for the correction", "known_error": "Twenty-four acceptors' levels were 0.26 eV from measured ones on average, and mostly too deep; formation energies were 0.5 eV off for Schottky and Frenkel pairs, nearly all in halides, and a like calculation of neutral oxygen vacancies was 0.8 eV off."}, "notes": ["Charges from +1 to −1 were calculated, in a supercell of 55 atoms whose images lie 9.5 Å apart. There, at one mean-value k-point, away from Γ, VASP relaxed nine defect structures with PBEsol, and then, with r²SCAN, the best at each charge that the defect held. A relaxation stops, often at its first step in the second functional, once it is predicted to gain under 4 meV more in the first or 8 meV in the second, and that gain is counted. One that runs out of steps may have up to 50 meV left. The size correction (after Kumagai and Oba) uses a static permittivity of 10.4 to 11.9 by axis. Of two sites it is on the one that is lowest at a charge of −1, by 0.10 eV in PBEsol. Its other charges were started only there, and on another site its levels may differ.", "Only the nearest neighbours are listed, so longer bonds may be left out."], "values": {"host_band_gap_eV": 1.59, "stable_charges": [0, -1], "transition_levels": [{"charges": "0/-1", "above_valence_band_eV": 0.08, "below_conduction_band_eV": 1.51, "kind": "shallow acceptor"}], "formation_energy_with_fermi_level_at_valence_band_top_eV": {"0": 2.08, "-1": 2.17}, "formation_energy_with_fermi_level_in_mid_gap_eV": 1.37, "growth_for_these_energies": {"favours_the_defect": "most", "chemical_potentials_from_elements_at_0_K_eV": {"C": 0.0, "P": -0.39}, "in_equilibrium_with": ["the phases into which the crystal would decompose, in its place", "elemental C", "solid GaP from the Materials Project", "solid Ga₂Se₃ from the Materials Project", "solid Ga₇Se₁₀ (structure by analogy)"]}}, "structure": {"cell": {"a": 3.86, "b": 11.578, "c": 5.509}, "sites": [["Ga", "1a", 0, 0, 0], ["Ga", "2g", 0, 0.3365, 0.0084], ["Ga", "2h", 0.5, 0.1632, 0.4969], ["P", "1c", 0.5, 0, 0.7516], ["P", "2g", 0, 0.1667, 0.2493], ["Se", "1b", 0, 0.5, 0.2591], ["Se", "2h", 0.5, 0.3412, 0.7306]], "relaxed_in": "r²SCAN", "starting_structure": "a calculated one, made by putting other elements into a structure from the Materials Project or the Crystallography Open Database and relaxing it with the learned potential PET-OMat"}, "ground_state": {"method": "r²SCAN", "program": "our DFT code", "energy_above_hull_meV_per_atom": 6, "magnetic_order": "none"}, "notes_on_the_results": {"notes": ["Aligned by the mean electrostatic potential, HSE06's valence-band top lies 0.30 eV below r²SCAN's, and its conduction-band bottom 0.23 eV above r²SCAN's, whose gap is 1.06 eV with the supercell's settings. Unless it is said below, a deep level stays put while those edges move, so its depth changes by that edge's shift.", "The level (0/−1) is shallow: no deeper state of its hole was found by a search that began in PBEsol, and a hydrogen-like model with a calculated band mass of 0.74 free-electron masses binds it by roughly 0.084 eV.", "At a charge of −1, it has 4 Ga at 2.03 Å, where P had 4 Ga at 2.36 Å.", "These energies put the crystal 6 meV per atom above its competing phases of other formulas, which is within the functional's error, so it is taken as level with them, which narrows the chemical potentials' range or fixes them.", "The remaining notes are on the crystal's structure and ground state.", "At its size, the gap in r²SCAN is typically 20 to 40% too narrow, by our tests, and can be under half the real one."]}, "run_times": {"this_property": ["Our DFT code, r²SCAN single point (11 atoms, 32 k-points): 10 s on 4 vCPUs (AMD EPYC).", "Our DFT code, HSE06 single point with band energies (11 atoms, 64 k-points, bands at 4 k-points): 1.8 min on 16 vCPUs (AMD EPYC).", "Our DFT code, r²SCAN single point with band energies (11 atoms, 72 k-points, bands at 4 k-points): 13 s on 4 vCPUs (AMD EPYC).", "Our DFT code, r²SCAN DFPT Γ-point phonons, permittivity and Born charges with their ground state (11 atoms, 100 k-points, 384-point k-mesh for the density and further k-points of its own for the field's response): 87 s on 16 vCPUs (AMD EPYC).", "pydefect, finite-size charge corrections, 8 runs: 2 s each on 4 vCPUs (AMD EPYC), summing to 16 s.", "Its runs, timed or not, include those on the perfect crystal, and any on an element, but not those behind its hull of competing phases."]}}